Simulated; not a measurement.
{"series": "Ions by the loss of X from SnClX3, in the gas", "what_changes": "the ligand X", "about": "These values are gathered from the members' own records, and the series may have further members that aren't given here. A pair of members is compared in the methods that have both. The methods disagree on it if two put it in opposite orders, each by more than any stated margin, and it's otherwise too close to tell if one is within that margin. Signs are counted likewise. A percentage is null where the mean size is within the margin. Agreement between methods doesn't show that they're right.", "quantities": [{"quantity": "the threshold at 0 K of dissociative attachment, with the electron on what is lost, in eV", "methods_and_checks": ["A threshold is the least energy that an electron has to bring for the parts at rest, with no barrier or resonance calculated, and a negative one means that the step gives out energy. Single points in PySCF, in a triple-zeta basis with diffuse functions (quadruple zeta for CCSD(T)), on ωB97X-D3(BJ) structures, with a shared spin–orbit shift and, unless the value is vertical, zero-point energy. A member may never have been made. Each ion has the lowest form that any start reached. Other isomers weren't searched for, and may lie lower. Thresholds of attachment aren't checked against measurements."], "members": [{"member": "e⁻ + SnH3Cl → SnH2Cl + H⁻ (X = H)", "ωB97M-V": 2.38, "PBE0-D3(BJ)": 2.44, "r²SCAN-D4": 2.34, "B2GP-PLYP-D3(BJ)": 2.56, "CCSD(T)": 2.45}, {"member": "e⁻ + SnEt3Cl → SnEt2Cl + C2H5⁻ (X = Et)", "ωB97M-V": 2.99, "PBE0-D3(BJ)": 3.0, "r²SCAN-D4": 2.84, "B2GP-PLYP-D3(BJ)": 3.05}, {"member": "e⁻ + SnF3Cl → SnF2Cl + F⁻ (X = F)", "ωB97M-V": 1.22, "PBE0-D3(BJ)": 1.18, "r²SCAN-D4": 1.21, "B2GP-PLYP-D3(BJ)": 1.17, "CCSD(T)": 1.36}, {"member": "e⁻ + SnClBr3 → SnClBr2 + Br⁻ (X = Br)", "ωB97M-V": -0.33, "PBE0-D3(BJ)": -0.33, "r²SCAN-D4": -0.41, "B2GP-PLYP-D3(BJ)": -0.28, "CCSD(T)": -0.27}, {"member": "e⁻ + SnClI3 → SnClI2 + I⁻ (X = I)", "ωB97M-V": -0.69, "PBE0-D3(BJ)": -0.67, "r²SCAN-D4": -0.8, "B2GP-PLYP-D3(BJ)": -0.58, "CCSD(T)": -0.64}, {"member": "e⁻ + SnCl(NH2)3 → SnCl(NH2)2 + NH2⁻ (X = NH2, amido)", "ωB97M-V": 2.43, "PBE0-D3(BJ)": 2.4, "r²SCAN-D4": 2.24, "B2GP-PLYP-D3(BJ)": 2.4, "CCSD(T)": 2.44}, {"member": "e⁻ + SnCl(OH)3 → SnCl(OH)2 + OH⁻ (X = OH, hydroxo)", "ωB97M-V": 1.98, "PBE0-D3(BJ)": 1.94, "r²SCAN-D4": 1.88, "B2GP-PLYP-D3(BJ)": 1.93, "CCSD(T)": 2.04}], "agreement": {"margin": 0.05, "all methods": {"on_each_member's_sign": {"agree": 7, "disagree": 0}, "on_each_pair's_order": {"agree": 20, "disagree": 0, "too_close_to_tell": 1}}, "PBE0-D3(BJ) against ωB97M-V": {"on_each_member's_sign": {"agree": 7, "disagree": 0}, "on_each_pair's_order": {"agree": 20, "disagree": 0, "too_close_to_tell": 1}, "mean_difference": -0.00286, "mean_absolute_difference_as_percent_of_the_mean_size": 1.7, "mean_absolute_difference_in_changes_between_members_as_percent_of_their_mean_size": 2.6}, "r²SCAN-D4 against ωB97M-V": {"on_each_member's_sign": {"agree": 7, "disagree": 0}, "on_each_pair's_order": {"agree": 20, "disagree": 0, "too_close_to_tell": 1}, "mean_difference": -0.0971, "mean_absolute_difference_as_percent_of_the_mean_size": 5.7, "mean_absolute_difference_in_changes_between_members_as_percent_of_their_mean_size": 4.5}, "B2GP-PLYP-D3(BJ) against ωB97M-V": {"on_each_member's_sign": {"agree": 7, "disagree": 0}, "on_each_pair's_order": {"agree": 20, "disagree": 0, "too_close_to_tell": 1}, "mean_difference": 0.0386, "mean_absolute_difference_as_percent_of_the_mean_size": 4.4, "mean_absolute_difference_in_changes_between_members_as_percent_of_their_mean_size": 6.2}, "CCSD(T) against ωB97M-V": {"on_each_member's_sign": {"agree": 6, "disagree": 0}, "on_each_pair's_order": {"agree": 14, "disagree": 0, "too_close_to_tell": 1}, "mean_difference": 0.065, "mean_absolute_difference_as_percent_of_the_mean_size": 4.3, "mean_absolute_difference_in_changes_between_members_as_percent_of_their_mean_size": 2.9}}}, {"quantity": "the threshold at 0 K of dissociative ionisation, in eV", "methods_and_checks": ["A threshold is the least energy that an electron has to bring for the parts at rest, with no barrier or resonance calculated, and a negative one means that the step gives out energy. Single points in PySCF, in a triple-zeta basis with diffuse functions (quadruple zeta for CCSD(T)), on ωB97X-D3(BJ) structures, with a shared spin–orbit shift and, unless the value is vertical, zero-point energy. A member may never have been made. Each ion has the lowest form that any start reached. Other isomers weren't searched for, and may lie lower. The check that follows covers only the members that are marked as within it. On 16 measured thresholds of dissociative ionisation (of halomethanes, three hydrides and three carbonyls), ωB97M-V is off by a mean of 0.25 eV (2.1%), which passes the limit of 3% that was set beforehand, as do its trends."], "members": [{"member": "e⁻ + SnH3Cl → SnH2Cl⁺ + H + 2 e⁻ (X = H)", "ωB97M-V": 10.96, "PBE0-D3(BJ)": 10.88, "r²SCAN-D4": 10.96, "B2GP-PLYP-D3(BJ)": 10.88, "CCSD(T)": 11.01}, {"member": "e⁻ + SnEt3Cl → SnEt2Cl⁺ + C2H5 + 2 e⁻ (X = Et)", "ωB97M-V": 9.5, "PBE0-D3(BJ)": 9.34, "r²SCAN-D4": 9.2, "B2GP-PLYP-D3(BJ)": 9.43}, {"member": "e⁻ + SnF3Cl → SnF2Cl⁺ + F + 2 e⁻ (X = F)", "ωB97M-V": 14.08, "PBE0-D3(BJ)": 13.95, "r²SCAN-D4": 14.11, "B2GP-PLYP-D3(BJ)": 14.07, "CCSD(T)": 14.19}, {"member": "e⁻ + SnClBr3 → SnClBr2⁺ + Br + 2 e⁻ (X = Br)", "ωB97M-V": 11.29, "PBE0-D3(BJ)": 11.33, "r²SCAN-D4": 11.39, "B2GP-PLYP-D3(BJ)": 11.32, "CCSD(T)": 11.34}, {"member": "e⁻ + SnClI3 → SnClI2⁺ + I + 2 e⁻ (X = I)", "ωB97M-V": 10.23, "PBE0-D3(BJ)": 10.28, "r²SCAN-D4": 10.26, "B2GP-PLYP-D3(BJ)": 10.26, "CCSD(T)": 10.21}, {"member": "e⁻ + SnCl(NH2)3 → SnCl(NH2)2⁺ + NH2 + 2 e⁻ (X = NH2, amido)", "ωB97M-V": 10.37, "PBE0-D3(BJ)": 10.26, "r²SCAN-D4": 10.24, "B2GP-PLYP-D3(BJ)": 10.33, "CCSD(T)": 10.44}, {"member": "e⁻ + SnCl(OH)3 → SnCl(OH)2⁺ + OH + 2 e⁻ (X = OH, hydroxo)", "ωB97M-V": 11.97, "PBE0-D3(BJ)": 11.83, "r²SCAN-D4": 11.89, "B2GP-PLYP-D3(BJ)": 11.94, "CCSD(T)": 12.07}], "agreement": {"margin": 0.05, "all methods": {"on_each_member's_sign": {"agree": 7, "disagree": 0}, "on_each_pair's_order": {"agree": 20, "disagree": 0, "too_close_to_tell": 1}}, "PBE0-D3(BJ) against ωB97M-V": {"on_each_member's_sign": {"agree": 7, "disagree": 0}, "on_each_pair's_order": {"agree": 20, "disagree": 0, "too_close_to_tell": 1}, "mean_difference": -0.0757, "mean_absolute_difference_as_percent_of_the_mean_size": 0.9, "mean_absolute_difference_in_changes_between_members_as_percent_of_their_mean_size": 5.7}, "r²SCAN-D4 against ωB97M-V": {"on_each_member's_sign": {"agree": 7, "disagree": 0}, "on_each_pair's_order": {"agree": 20, "disagree": 0, "too_close_to_tell": 1}, "mean_difference": -0.05, "mean_absolute_difference_as_percent_of_the_mean_size": 0.9, "mean_absolute_difference_in_changes_between_members_as_percent_of_their_mean_size": 9.0}, "B2GP-PLYP-D3(BJ) against ωB97M-V": {"on_each_member's_sign": {"agree": 7, "disagree": 0}, "on_each_pair's_order": {"agree": 21, "disagree": 0}, "mean_difference": -0.0243, "mean_absolute_difference_as_percent_of_the_mean_size": 0.4, "mean_absolute_difference_in_changes_between_members_as_percent_of_their_mean_size": 3.1}, "CCSD(T) against ωB97M-V": {"on_each_member's_sign": {"agree": 6, "disagree": 0}, "on_each_pair's_order": {"agree": 15, "disagree": 0}, "mean_difference": 0.06, "mean_absolute_difference_as_percent_of_the_mean_size": 0.6, "mean_absolute_difference_in_changes_between_members_as_percent_of_their_mean_size": 3.4}}}, {"quantity": "the threshold at 0 K of dissociative attachment, with the electron on what remains, in eV", "methods_and_checks": ["A threshold is the least energy that an electron has to bring for the parts at rest, with no barrier or resonance calculated, and a negative one means that the step gives out energy. Single points in PySCF, in a triple-zeta basis with diffuse functions (quadruple zeta for CCSD(T)), on ωB97X-D3(BJ) structures, with a shared spin–orbit shift and, unless the value is vertical, zero-point energy. A member may never have been made. Each ion has the lowest form that any start reached. Other isomers weren't searched for, and may lie lower. Thresholds of attachment aren't checked against measurements."], "members": [{"member": "e⁻ + SnH3Cl → SnH2Cl⁻ + H (X = H)", "ωB97M-V": 0.6, "PBE0-D3(BJ)": 0.54, "r²SCAN-D4": 0.54, "B2GP-PLYP-D3(BJ)": 0.54, "CCSD(T)": 0.59}, {"member": "e⁻ + SnEt3Cl → SnEt2Cl⁻ + C2H5 (X = Et)", "ωB97M-V": 0.44, "PBE0-D3(BJ)": 0.44, "r²SCAN-D4": 0.21, "B2GP-PLYP-D3(BJ)": 0.42}, {"member": "e⁻ + SnF3Cl → SnF2Cl⁻ + F (X = F)", "ωB97M-V": 0.44, "PBE0-D3(BJ)": 0.39, "r²SCAN-D4": 0.52, "B2GP-PLYP-D3(BJ)": 0.36, "CCSD(T)": 0.54}, {"member": "e⁻ + SnClBr3 → SnClBr2⁻ + Br (X = Br)", "ωB97M-V": -1.13, "PBE0-D3(BJ)": -1.01, "r²SCAN-D4": -1.01, "B2GP-PLYP-D3(BJ)": -1.12, "CCSD(T)": -1.09}, {"member": "e⁻ + SnClI3 → SnClI2⁻ + I (X = I)", "ωB97M-V": -1.72, "PBE0-D3(BJ)": -1.55, "r²SCAN-D4": -1.62, "B2GP-PLYP-D3(BJ)": -1.61, "CCSD(T)": -1.67}, {"member": "e⁻ + SnCl(NH2)3 → SnCl(NH2)2⁻ + NH2 (X = NH2, amido)", "ωB97M-V": 0.32, "PBE0-D3(BJ)": 0.31, "r²SCAN-D4": 0.18, "B2GP-PLYP-D3(BJ)": 0.27, "CCSD(T)": 0.34}, {"member": "e⁻ + SnCl(OH)3 → SnCl(OH)2⁻ + OH (X = OH, hydroxo)", "ωB97M-V": 0.22, "PBE0-D3(BJ)": 0.21, "r²SCAN-D4": 0.21, "B2GP-PLYP-D3(BJ)": 0.19, "CCSD(T)": 0.32}], "agreement": {"margin": 0.05, "all methods": {"on_each_member's_sign": {"agree": 7, "disagree": 0}, "on_each_pair's_order": {"agree": 16, "disagree": 1, "too_close_to_tell": 4}}, "PBE0-D3(BJ) against ωB97M-V": {"on_each_member's_sign": {"agree": 7, "disagree": 0}, "on_each_pair's_order": {"agree": 20, "disagree": 0, "too_close_to_tell": 1}, "mean_difference": 0.0229, "mean_absolute_difference_as_percent_of_the_mean_size": 8.6, "mean_absolute_difference_in_changes_between_members_as_percent_of_their_mean_size": 10.1}, "r²SCAN-D4 against ωB97M-V": {"on_each_member's_sign": {"agree": 7, "disagree": 0}, "on_each_pair's_order": {"agree": 16, "disagree": 0, "too_close_to_tell": 5}, "mean_difference": -0.02, "mean_absolute_difference_as_percent_of_the_mean_size": 15.2, "mean_absolute_difference_in_changes_between_members_as_percent_of_their_mean_size": 16.2}, "B2GP-PLYP-D3(BJ) against ωB97M-V": {"on_each_member's_sign": {"agree": 7, "disagree": 0}, "on_each_pair's_order": {"agree": 20, "disagree": 0, "too_close_to_tell": 1}, "mean_difference": -0.0171, "mean_absolute_difference_as_percent_of_the_mean_size": 7.4, "mean_absolute_difference_in_changes_between_members_as_percent_of_their_mean_size": 7.2}, "CCSD(T) against ωB97M-V": {"on_each_member's_sign": {"agree": 6, "disagree": 0}, "on_each_pair's_order": {"agree": 13, "disagree": 0, "too_close_to_tell": 2}, "mean_difference": 0.05, "mean_absolute_difference_as_percent_of_the_mean_size": 7.2, "mean_absolute_difference_in_changes_between_members_as_percent_of_their_mean_size": 4.9}}}]}